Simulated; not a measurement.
{"formula": "BaGa4O7", "space_group": "Pmn2_1", "property": "lattice thermal conductivity", "of": {"temperature_K": 600}, "method": {"name": "the phonons' Boltzmann equation with three-phonon, four-phonon and isotope scattering, and wave-like tunnelling between branches, on forces from r²SCAN", "program": "The DFT code, phono3py 4.13 and FourPhonon 1.3, with our own scripts for the force constants", "known_error": "In our test of r²SCAN near 300 K on 7 crystals with such strongly damped phonons, it was typically a factor of 1.4 from the measured value, and mostly too low."}, "notes": ["The crystal is taken as perfectly ordered, and any mixing of its elements on one kind of site, as in a solid solution, would usually lower the conductivity, and greatly if their masses differ widely.", "The conductivity is a mean over directions, for the perfect lattice as it is at 0 K, whether or not that survives to this temperature.", "The force constants were fitted to the forces in 70 randomly displaced supercells, with Born charges found by perturbation theory with r²SCAN.", "The strongest bonds set the cubic forces' share, which says little of a loosely held atom.", "The carriers' medians are weighted by the heat that each mode carries, and that of the free path needn't be the product of the other two. These medians follow whichever modes still carry the heat, so more scattering can raise them.", "Branches are counted from the lowest at each wavevector.", "The phonons' mesh has 243 wavevectors, and a listed mode's share of the heat is that of all its equivalent wavevectors together. The modes nearest Γ also stand for the longer waves that the mesh misses, so their shares, and those of the lowest frequencies, depend on the mesh. The four-phonon rates are sampled at random, so the lifetime and share of a mode that is scattered mostly that way can be far off.", "Tunnelling between branches is in the conductivity, and is left out of the shares of the heat and of the medians.", "The grains' walls are taken to scatter every phonon. The values by axis within one grain have the bulk crystal's tunnelling.", "An element's sites are numbered in the order in which the structure lists them.", "Wavevectors q are in the reciprocal axes of the conventional cell.", "The remaining notes are on the crystal's structure and ground state.", "The gap in r²SCAN is typically 20 to 30% too narrow, by our tests."], "caution": "Some of these results are doubtful; see the notes after them.", "structure": {"cell": {"a": 13.109, "b": 5.237, "c": 4.985}, "sites": [["Ba", "2a", 0, 0.1772, 0], ["Ga", "4b", 0.1172, 0.6782, 0.4955], ["Ga", "4b", 0.249, 0.1871, 0.4841], ["O", "2a", 0, 0.8244, 0.3799], ["O", "4b", 0.1265, 0.7232, 0.8597], ["O", "4b", 0.1282, 0.3399, 0.4109], ["O", "4b", 0.2319, 0.8505, 0.3551]], "relaxed_in": "r²SCAN", "starting_structure": "a calculated one from the Alexandria database"}, "values": {"conductivity_W_per_m_K": 0.97, "conductivity_by_axis_W_per_m_K": {"a": 0.95, "b": 0.94, "c": 1.0}, "isotopically_pure_conductivity_W_per_m_K": 0.98, "conductivity_in_100_nm_grains_W_per_m_K": 0.94, "conductivity_by_axis_within_one_100_nm_grain_W_per_m_K": {"a": 0.93, "b": 0.9, "c": 1.0}, "frequency_below_which_heat_is_carried_in_100_nm_grains_cm-1": {"50%": 69, "90%": 366}, "percent_of_heat_by_the_lowest_three_branches_in_100_nm_grains": 39, "lattice_thermal_diffusivity_mm2_per_s": 0.36, "isochoric_heat_capacity_MJ_per_m3_K": 2.67, "heat_carriers": {"median_free_path_nm": 1.4, "median_speed_km_per_s": 1.8, "median_lifetime_ps": 1.0, "percent_of_heat_capacity_that_carries_half_the_heat": 2.2}, "frequency_below_which_heat_is_carried_cm-1": {"50%": 60, "90%": 360}, "percent_of_heat_by_frequency_cm-1": {"0 to 100": 59, "100 to 200": 14, "200 to 300": 13, "300 to 400": 7, "400 to 500": 0, "500 to 600": 2, "600 to 700": 4, "over 700": 1}, "percent_of_heat_by_branch": {"1": 15, "2": 18, "3": 9, "4": 3, "5": 6, "6": 1, "7 to 72": 48}, "modes_that_carry_the_most_heat": [{"branch": 1, "at": "q = (1/3, 1/9, 0)", "equivalent_wavevectors": 4, "frequency_cm-1": 25, "speed_km_per_s": 2.1, "lifetime_ps": 14, "percent_of_heat": 4.4}, {"branch": 3, "at": "q = (0, 1/9, 0)", "equivalent_wavevectors": 2, "frequency_cm-1": 28, "speed_km_per_s": 3.8, "lifetime_ps": 5.8, "percent_of_heat": 2.9}, {"branch": 3, "at": "q = (0, 0, 1/9)", "equivalent_wavevectors": 2, "frequency_cm-1": 37, "speed_km_per_s": 4.6, "lifetime_ps": 3.7, "percent_of_heat": 2.8}, {"branch": 2, "at": "q = (1/3, 1/9, 1/9)", "equivalent_wavevectors": 8, "frequency_cm-1": 31, "speed_km_per_s": 2.1, "lifetime_ps": 4.6, "percent_of_heat": 2.6}, {"branch": 5, "at": "q = (1/3, 0, 1/9)", "equivalent_wavevectors": 4, "frequency_cm-1": 48, "speed_km_per_s": 3.0, "lifetime_ps": 3.3, "percent_of_heat": 2.2}, {"branch": 2, "at": "q = (0, 1/9, 0)", "equivalent_wavevectors": 2, "frequency_cm-1": 17, "speed_km_per_s": 2.4, "lifetime_ps": 11, "percent_of_heat": 2.1}, {"branch": 5, "at": "q = (1/3, 1/9, 1/9)", "equivalent_wavevectors": 8, "frequency_cm-1": 53, "speed_km_per_s": 2.8, "lifetime_ps": 2.1, "percent_of_heat": 2.0}, {"branch": 2, "at": "q = (1/3, 0, 0)", "equivalent_wavevectors": 2, "frequency_cm-1": 21, "speed_km_per_s": 2.4, "lifetime_ps": 6.1, "percent_of_heat": 1.6}], "heat_capacity_weighted_anharmonic_linewidth_percent_of_frequency": 6.6, "cubic_forces_at_classical_thermal_displacements_percent_of_harmonic": 24, "four_phonon_percent_of_heat_carrying_phonons_scattering": 26, "tunnelling_percent_of_conductivity": 51}, "ground_state": {"method": "r²SCAN", "program": "dft", "energy_above_hull_meV_per_atom": 37, "magnetic_order": "none"}, "notes_on_the_results": {"notes": ["The conductivity would be 21% higher without four-phonon scattering, and unchanged in the relaxation-time approximation.", "Our own correction for the longest sound waves, which phono3py's mesh samples poorly, gives 6% of the conductivity.", "Tunnelling isn't calculated again for the mean values without four-phonon scattering, with one isotope of each element and in grains, but is held at 0.50 W/(m K).", "By the fitted force constants, the lowest optical mode at Γ is 46 cm⁻¹, moving the atoms mostly along b, with 92% of its kinetic energy on Ba; and the lowest mode of the waves that double the cell, at q = (1/2, 0, 0), is 25 cm⁻¹, moving the atoms mostly along b, with 45% of its kinetic energy on Ga (23% on Ga2 and 22% on Ga1), 36% on Ba and 19% on O. Under 40 cm⁻¹ the fit can be off by tens of cm⁻¹, and can hide a weak instability.", "At 600 K its phonons are strongly damped. Heat then also shifts their frequencies, which is left out, and can change the value by a third or more.", "A separate calculation of its harmonic spectrum, by frozen waves, found no imaginary mode at its own wavevectors.", "The remaining notes are on the crystal's structure and ground state.", "The crystal lies 37 meV per atom above another structure of this formula, one built by analogy with a form of BaFe₄O₇, in space group P6_3/m."]}, "run_times": {"this_property": ["Drawing of randomly displaced supercells: 2 s on 4 vCPUs (AMD EPYC).", "r²SCAN single point, 72 runs: from 8 s (96 atoms, 2 k-points) to 33 s (120 atoms, 2×2×2 k-mesh) on 16 vCPUs, summing to 19 min.", "r²SCAN single point, 2 runs (72 atoms, 3 k-points): 18 to 24 s each on 4 vCPUs (AMD EPYC).", "r²SCAN DFPT permittivity and Born charges with their ground state (24 atoms, 32 k-points, further k-points of its own for the field's response): 42 s on 16 vCPUs (AMD EPYC).", "phono3py and FourPhonon, phonon Boltzmann transport with three-phonon scattering and randomly sampled four-phonon processes, after a fit of force constants to given forces (24 atoms, 243 three-phonon q-points): 6.7 min on 16 vCPUs (Intel Xeon).", "Together these used 7.1 vCPU-hours."]}}